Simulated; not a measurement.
{"formula": "Mg5Se4S", "space_group": "Immm", "property": "vacancy", "of": {"defect": "Se vacancy", "site": ["Se", "4j", 0.5, 0, 0.302], "charge": 0}, "method": {"name": "r²SCAN supercell, relaxed in a fixed cell", "program": "dft", "known_error": "In 25 pure metals the vacancy's energy was 0.3 eV from the measured one on average and up to 1.1 eV off, and five vacancies other than O's in compounds with a gap were 0.2 to 1.1 eV too low; no alloy or metallic compound was checked, and of magnetic compounds only two oxides, whose O vacancies were 0.3 and 0.9 eV too high."}, "notes": ["It is in a supercell of 60 atoms that repeats every 11.5 Å.", "In the compound the chemical potential of Se is at most its element's, and wherever it is lower, the vacancy costs less by as much.", "Only the neutral defect was calculated, though in a crystal with a gap a charged one may cost less.", "An element's sites are numbered in the order in which the structure lists them.", "The remaining notes are on the crystal's structure and ground state.", "The gap in r²SCAN is typically 20 to 30% too narrow, by our tests."], "values": {"formation_energy_with_its_atom_put_in_its_element_eV": 4.42, "the_same_with_no_atom_moved_eV": 4.55, "element_as": "trigonal Se (space group P3_121)", "change_of_net_moment_muB": 0.0}, "structure": {"cell": {"a": 3.83, "b": 5.422, "c": 19.167}, "sites": [["Mg", "2a", 0, 0, 0], ["Mg", "4i", 0, 0, 0.2016], ["Mg", "4i", 0, 0, 0.4055], ["Se", "4j", 0.5, 0, 0.0991], ["Se", "4j", 0.5, 0, 0.302], ["S", "2d", 0.5, 0, 0.5]], "relaxed_in": "r²SCAN", "starting_structure": "a calculated one from the Alexandria database"}, "ground_state": {"method": "r²SCAN", "program": "dft", "energy_above_hull_meV_per_atom": 17, "magnetic_order": "none"}, "notes_on_the_results": {"notes": ["Of the sites that DFT relaxed, the cheapest is Se2.", "Relaxing moves the nearest atoms: 6 Mg by between 0.25 Å inwards and 0.01 Å outwards.", "The crystal's gap in r²SCAN is 2.50 eV, and the vacancy leaves 2.0 electrons in it, about 1.3 eV above the valence band.", "A learned potential (PET-OMat) gave DFT its first guesses. It also pushed the atoms around this vacancy to look for other minima, and the lowest that it reached in that way led DFT to the same energy as another starting structure. Also relaxed: Se1, 0.02 eV higher (its largest move is Mg's 0.16 Å and its highest filled level lies about 1.2 eV above the valence band)."]}, "run_times": {"this_property": ["The learned potential PET-OMat, relaxations of a supercell with a vacancy (59 atoms, 2 defect positions): 46 s on 16 vCPUs (AMD EPYC).", "r²SCAN relaxation in a fixed cell, 5 runs (8 k-points): from 30 s (60 atoms, 4 steps) to 44 s (59 atoms, 6 steps) on 16 vCPUs (AMD EPYC), summing to 3.3 min.", "r²SCAN single point, 12 runs (59 atoms): from 25 s (8 k-points) to 66 s (8 k-points, spin-polarised) on 16 vCPUs (AMD EPYC), summing to 10 min.", "r²SCAN single point, 2 runs (10 atoms): 10 s (48 k-points) and 21 s (162 k-points) on 4 vCPUs (Intel Xeon).", "Together these used 3.8 vCPU-hours.", "Its runs, timed or not, include those on the perfect crystal, but not any shared ones behind its element's energy."]}}